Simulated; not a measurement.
{"formula": "Ag14ZnGe", "space_group": "Amm2", "property": "plasma frequency and Fermi velocity", "method": {"name": "r²SCAN", "program": "The DFT code and BoltzTraP2 26.3.1", "known_error": "In our tests on 28 metals, its plasma frequencies missed the measured ones by 13% in the median and were mostly too high, most of all in the magnets Fe and FeSn, at 1.7 and 2.6 times the measured."}, "notes": ["BoltzTraP2 interpolated the bands from 6444 irreducible k-points. The sums over the Fermi surface are at 300 K, without spin–orbit coupling. The plasma frequency is Drude's, unscreened. All electrons are taken to have one mean free path λ, which isn't calculated. Correlations that make electrons heavier are left out."], "structure": {"cell": {"a": 9.414, "b": 5.807, "c": 10.024}, "sites": [["Ag", "2a", 0, 0, 0], ["Ag", "2a", 0, 0, 0.5001], ["Ag", "4c", 0.2486, 0, 0.1682], ["Ag", "4c", 0.2514, 0, 0.6693], ["Ag", "4d", 0, 0.2494, 0.7512], ["Ag", "4e", 0.5, 0.2495, 0.0867], ["Ag", "8f", 0.2541, 0.248, 0.9174], ["Zn", "2b", 0.5, 0, 0.8337], ["Ge", "2b", 0.5, 0, 0.3355]], "relaxed_in": "r²SCAN", "starting_structure": "a calculated one from the Alexandria database"}, "values": {"plasma_frequency_eV": 6.15, "rms_fermi_velocity_1e5_m_per_s": 9.21, "resistivity_times_mean_free_path_1e-16_ohm_m2": 13.1, "lowest_plasma_frequency_eV": 5.76, "highest_plasma_frequency_eV": 6.47, "resistivity_times_mean_free_path_along_best_axis_1e-16_ohm_m2": 11.6, "resistivity_times_mean_free_path_along_worst_axis_1e-16_ohm_m2": 14.9}, "ground_state": {"method": "r²SCAN", "program": "dft", "energy_above_hull_meV_per_atom": 42, "magnetic_order": "none"}, "notes_on_the_results": {"notes": ["The plasma frequency is 6.47 eV along b, 6.21 along a and 5.76 along c, with a root mean square of 6.15. On their own k-mesh, these sums have 0.29 states per eV and atom at the Fermi level.", "The resistivity times λ is 11.6 × 10⁻¹⁶ Ω m² along b, 13.2 along a and 14.9 along c, with a harmonic mean of 13.1."]}, "run_times": {"this_property": ["r²SCAN single point with band energies, 27 runs (16 atoms, 180 k-points): from 11 s (bands at 60 k-points) to 3.2 min (bands at 320 k-points) on 16 vCPUs, summing to 51 min.", "BoltzTraP2, band interpolation and Boltzmann transport, 5 runs (16 atoms, 6 bands): from 6 s (60 irreducible k-points) to 83 s (2,371 irreducible k-points) on 4 vCPUs (AMD EPYC), summing to 2.6 min.", "BoltzTraP2, band interpolation and Boltzmann transport (16 atoms, 6 bands, 6,444 irreducible k-points): 2.5 min on 32 vCPUs (AMD EPYC).", "Together these used 15 vCPU-hours."]}}